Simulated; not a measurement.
{"series": "Ga on Mg in MgZnO₂", "what_changes": "the dopant's concentration, and with it the shape of its ordered array", "about": "These values are gathered from the members' own records, and the series may have further members that aren't given here. A pair of members is compared in the methods that have both. The methods disagree on it if two put it in opposite orders, each by more than any stated margin, and it's otherwise too close to tell if one is within that margin. Signs are counted likewise. A percentage is null where the mean size is within the margin. Agreement between methods doesn't show that they're right.", "quantities": [{"quantity": "free electrons for each dopant, with holes negative", "methods_and_checks": ["Plane-wave PAW calculations in VASP 6.6.1 (our patched build) of ordered supercells with the undoped lattice, on r²SCAN's structures (with rVV10 in a layered host), with no spin–orbit coupling. Our own script unfolds their bands onto the host's."], "members": [{"member": "3.12% of the Mg sites (6.6×10²⁰ cm⁻³)", "r²SCAN": 1.0, "TASK": 1.0, "LAK": 1.0}, {"member": "6.25% of the Mg sites (1.3×10²¹ cm⁻³)", "HSE06": 1.0, "r²SCAN": 1.0, "TASK": 1.0, "LAK": 1.0}, {"member": "12.5% of the Mg sites (2.6×10²¹ cm⁻³)", "HSE06": 1.0, "r²SCAN": 1.0, "TASK": 1.0, "LAK": 1.0}], "agreement": {"margin": 0.15, "all methods": {"on_each_member's_sign": {"agree": 3, "disagree": 0}, "on_each_pair's_order": {"agree": 0, "disagree": 0, "too_close_to_tell": 3}}, "TASK against r²SCAN": {"on_each_member's_sign": {"agree": 3, "disagree": 0}, "on_each_pair's_order": {"agree": 0, "disagree": 0, "too_close_to_tell": 3}, "mean_difference": 0.0, "mean_absolute_difference_as_percent_of_the_mean_size": 0.0, "mean_absolute_difference_in_changes_between_members_as_percent_of_their_mean_size": null}, "LAK against r²SCAN": {"on_each_member's_sign": {"agree": 3, "disagree": 0}, "on_each_pair's_order": {"agree": 0, "disagree": 0, "too_close_to_tell": 3}, "mean_difference": 0.0, "mean_absolute_difference_as_percent_of_the_mean_size": 0.0, "mean_absolute_difference_in_changes_between_members_as_percent_of_their_mean_size": null}, "HSE06 against r²SCAN": {"on_each_member's_sign": {"agree": 2, "disagree": 0}, "on_each_pair's_order": {"agree": 0, "disagree": 0, "too_close_to_tell": 1}, "mean_difference": 0.0, "mean_absolute_difference_as_percent_of_the_mean_size": 0.0, "mean_absolute_difference_in_changes_between_members_as_percent_of_their_mean_size": null}}}, {"quantity": "the change in the gap between the host's band edges, at the undoped lattice, in eV", "methods_and_checks": ["Plane-wave PAW calculations in VASP 6.6.1 (our patched build) of ordered supercells with the undoped lattice, on r²SCAN's structures (with rVV10 in a layered host), with no spin–orbit coupling. Our own script unfolds their bands onto the host's. None of these functionals has the carriers' dynamical screening, which narrows a real doped crystal's gap, and only the hybrid has part of their exchange. The gap's narrowing by carriers missed our check: for Si in β-Ga₂O₃ and Zn in GaAs, HSE06 gave only about 12% of that inferred from measurements, and the meta-GGAs about 5%. For 11 isovalent dopants in tetrahedral hosts and In₂O₃, HSE06's change of gap, with the lattice free, always had the measured sign, and a median error of 0.02 eV, or 18% (15 to 34% in the meta-GGAs). It missed our check on the differences between one host's dopants. The array's shape matters. For 147 dopants in two shapes of cell, scaled to one concentration, r²SCAN's change of gap differed by a median of 0.012 eV (28% of it), and for one in ten by over 0.04 eV, or more than its own size. The edges are the host's own, at Γ and at Γ, and each is the mean of any states that the dopant splits, at one k-point of the cell. Its own states, a split-off one or another valley may lie further into the gap."], "members": [{"member": "3.12% of the Mg sites (6.6×10²⁰ cm⁻³)", "r²SCAN": -0.083, "TASK": -0.136, "LAK": -0.076}, {"member": "6.25% of the Mg sites (1.3×10²¹ cm⁻³)", "HSE06": -0.258, "r²SCAN": -0.131, "TASK": -0.218, "LAK": -0.117}, {"member": "12.5% of the Mg sites (2.6×10²¹ cm⁻³)", "HSE06": -0.453, "r²SCAN": -0.226, "TASK": -0.379, "LAK": -0.199}], "agreement": {"margin": 0.01, "all methods": {"on_each_member's_sign": {"agree": 3, "disagree": 0}, "on_each_pair's_order": {"agree": 3, "disagree": 0}}, "TASK against r²SCAN": {"on_each_member's_sign": {"agree": 3, "disagree": 0}, "on_each_pair's_order": {"agree": 3, "disagree": 0}, "mean_difference": -0.0977, "mean_absolute_difference_as_percent_of_the_mean_size": 66.6, "mean_absolute_difference_in_changes_between_members_as_percent_of_their_mean_size": 69.9}, "LAK against r²SCAN": {"on_each_member's_sign": {"agree": 3, "disagree": 0}, "on_each_pair's_order": {"agree": 3, "disagree": 0}, "mean_difference": 0.016, "mean_absolute_difference_as_percent_of_the_mean_size": 10.9, "mean_absolute_difference_in_changes_between_members_as_percent_of_their_mean_size": 14.0}, "HSE06 against r²SCAN": {"on_each_member's_sign": {"agree": 2, "disagree": 0}, "on_each_pair's_order": {"agree": 1, "disagree": 0}, "mean_difference": -0.177, "mean_absolute_difference_as_percent_of_the_mean_size": 99.2, "mean_absolute_difference_in_changes_between_members_as_percent_of_their_mean_size": 105.3}}}, {"quantity": "the change in the gap once the lattice is free, in eV", "methods_and_checks": ["Plane-wave PAW calculations in VASP 6.6.1 (our patched build) of ordered supercells with the undoped lattice, on r²SCAN's structures (with rVV10 in a layered host), with no spin–orbit coupling. Our own script unfolds their bands onto the host's. None of these functionals has the carriers' dynamical screening, which narrows a real doped crystal's gap, and only the hybrid has part of their exchange. The gap's narrowing by carriers missed our check: for Si in β-Ga₂O₃ and Zn in GaAs, HSE06 gave only about 12% of that inferred from measurements, and the meta-GGAs about 5%. For 11 isovalent dopants in tetrahedral hosts and In₂O₃, HSE06's change of gap, with the lattice free, always had the measured sign, and a median error of 0.02 eV, or 18% (15 to 34% in the meta-GGAs). It missed our check on the differences between one host's dopants. The array's shape matters. For 147 dopants in two shapes of cell, scaled to one concentration, r²SCAN's change of gap differed by a median of 0.012 eV (28% of it), and for one in ten by over 0.04 eV, or more than its own size. The edges are the host's own, at Γ and at Γ, and each is the mean of any states that the dopant splits, at one k-point of the cell. Its own states, a split-off one or another valley may lie further into the gap. To that is added the undoped host's change of gap, in r²SCAN, under the strain that would free the doped cell."], "members": [{"member": "3.12% of the Mg sites (6.6×10²⁰ cm⁻³)", "r²SCAN": -0.093, "TASK": -0.146, "LAK": -0.086}, {"member": "6.25% of the Mg sites (1.3×10²¹ cm⁻³)", "HSE06": -0.278, "r²SCAN": -0.151, "TASK": -0.238, "LAK": -0.137}, {"member": "12.5% of the Mg sites (2.6×10²¹ cm⁻³)", "HSE06": -0.494, "r²SCAN": -0.267, "TASK": -0.421, "LAK": -0.24}], "agreement": {"margin": 0.01, "all methods": {"on_each_member's_sign": {"agree": 3, "disagree": 0}, "on_each_pair's_order": {"agree": 3, "disagree": 0}}, "TASK against r²SCAN": {"on_each_member's_sign": {"agree": 3, "disagree": 0}, "on_each_pair's_order": {"agree": 3, "disagree": 0}, "mean_difference": -0.098, "mean_absolute_difference_as_percent_of_the_mean_size": 57.5, "mean_absolute_difference_in_changes_between_members_as_percent_of_their_mean_size": 58.0}, "LAK against r²SCAN": {"on_each_member's_sign": {"agree": 3, "disagree": 0}, "on_each_pair's_order": {"agree": 3, "disagree": 0}, "mean_difference": 0.016, "mean_absolute_difference_as_percent_of_the_mean_size": 9.4, "mean_absolute_difference_in_changes_between_members_as_percent_of_their_mean_size": 11.5}, "HSE06 against r²SCAN": {"on_each_member's_sign": {"agree": 2, "disagree": 0}, "on_each_pair's_order": {"agree": 1, "disagree": 0}, "mean_difference": -0.177, "mean_absolute_difference_as_percent_of_the_mean_size": 84.7, "mean_absolute_difference_in_changes_between_members_as_percent_of_their_mean_size": 86.2}}}, {"quantity": "the Fermi level's depth into the conduction band, in eV", "methods_and_checks": ["Plane-wave PAW calculations in VASP 6.6.1 (our patched build) of ordered supercells with the undoped lattice, on r²SCAN's structures (with rVV10 in a layered host), with no spin–orbit coupling. Our own script unfolds their bands onto the host's. The rise of the absorption edge, or of the Fermi level over the valence edge, missed our check: for 10 donors in oxides and GaN, HSE06's was always above the measured one, by a median of 0.24 eV, or 82%, and the meta-GGAs' by 0.23 to 0.29 eV. It had the right order in 39 of the 41 pairs of one lab's samples that differ by over 0.05 eV. Between two shapes of cell, for 120 donors and acceptors in r²SCAN, the dopant's effect on the Fermi level differed by a median of 0.006 eV (2% of its depth), and for one in ten by over 0.04 eV (9%). Its effect on the mass differed by under 4% of the mass for nine in ten."], "members": [{"member": "3.12% of the Mg sites (6.6×10²⁰ cm⁻³)", "r²SCAN": 0.741, "TASK": 0.668, "LAK": 0.729}, {"member": "6.25% of the Mg sites (1.3×10²¹ cm⁻³)", "HSE06": 1.123, "r²SCAN": 1.082, "TASK": 0.997, "LAK": 1.068}, {"member": "12.5% of the Mg sites (2.6×10²¹ cm⁻³)", "HSE06": 1.674, "r²SCAN": 1.559, "TASK": 1.479, "LAK": 1.546}], "agreement": {"margin": 0.03, "all methods": {"on_each_member's_sign": {"agree": 3, "disagree": 0}, "on_each_pair's_order": {"agree": 3, "disagree": 0}}, "TASK against r²SCAN": {"on_each_member's_sign": {"agree": 3, "disagree": 0}, "on_each_pair's_order": {"agree": 3, "disagree": 0}, "mean_difference": -0.0793, "mean_absolute_difference_as_percent_of_the_mean_size": 7.0, "mean_absolute_difference_in_changes_between_members_as_percent_of_their_mean_size": 1.5}, "LAK against r²SCAN": {"on_each_member's_sign": {"agree": 3, "disagree": 0}, "on_each_pair's_order": {"agree": 3, "disagree": 0}, "mean_difference": -0.013, "mean_absolute_difference_as_percent_of_the_mean_size": 1.2, "mean_absolute_difference_in_changes_between_members_as_percent_of_their_mean_size": 0.2}, "HSE06 against r²SCAN": {"on_each_member's_sign": {"agree": 2, "disagree": 0}, "on_each_pair's_order": {"agree": 1, "disagree": 0}, "mean_difference": 0.078, "mean_absolute_difference_as_percent_of_the_mean_size": 5.9, "mean_absolute_difference_in_changes_between_members_as_percent_of_their_mean_size": 15.5}}}, {"quantity": "the electrons' optical mass, in free electron masses", "methods_and_checks": ["Plane-wave PAW calculations in VASP 6.6.1 (our patched build) of ordered supercells with the undoped lattice, on r²SCAN's structures (with rVV10 in a layered host), with no spin–orbit coupling. Our own script unfolds their bands onto the host's. The masses missed our check against measured plasma energies: for 10 pairs of host and dopant, HSE06's median error was 32%, and the meta-GGAs' 19 to 34%. In HSE06, Mo in In₂O₃ got no mass, and counts as a miss. P in Ge was within 1%, Sn in In₂O₃ about 10% too light, C in GaAs 45% too heavy, and Nb in SrTiO₃ 65% too light. Two labs' masses for Al in ZnO themselves differ by a factor of 1.8. Between two shapes of cell, for 120 donors and acceptors in r²SCAN, the dopant's effect on the Fermi level differed by a median of 0.006 eV (2% of its depth), and for one in ten by over 0.04 eV (9%). Its effect on the mass differed by under 4% of the mass for nine in ten."], "members": [{"member": "3.12% of the Mg sites (6.6×10²⁰ cm⁻³)", "r²SCAN": 0.441, "TASK": 0.462, "LAK": 0.443}, {"member": "6.25% of the Mg sites (1.3×10²¹ cm⁻³)", "HSE06": 0.476, "r²SCAN": 0.509, "TASK": 0.519, "LAK": 0.508}, {"member": "12.5% of the Mg sites (2.6×10²¹ cm⁻³)", "HSE06": 0.552, "r²SCAN": 0.606, "TASK": 0.602, "LAK": 0.601}], "agreement": {"margin": 0.04, "all methods": {"on_each_member's_sign": {"agree": 3, "disagree": 0}, "on_each_pair's_order": {"agree": 3, "disagree": 0}}, "TASK against r²SCAN": {"on_each_member's_sign": {"agree": 3, "disagree": 0}, "on_each_pair's_order": {"agree": 3, "disagree": 0}, "mean_difference": 0.009, "mean_absolute_difference_as_percent_of_the_mean_size": 2.2, "mean_absolute_difference_in_changes_between_members_as_percent_of_their_mean_size": 15.2}, "LAK against r²SCAN": {"on_each_member's_sign": {"agree": 3, "disagree": 0}, "on_each_pair's_order": {"agree": 3, "disagree": 0}, "mean_difference": -0.00133, "mean_absolute_difference_as_percent_of_the_mean_size": 0.5, "mean_absolute_difference_in_changes_between_members_as_percent_of_their_mean_size": 4.2}, "HSE06 against r²SCAN": {"on_each_member's_sign": {"agree": 2, "disagree": 0}, "on_each_pair's_order": {"agree": 1, "disagree": 0}, "mean_difference": -0.0435, "mean_absolute_difference_as_percent_of_the_mean_size": 7.8, "mean_absolute_difference_in_changes_between_members_as_percent_of_their_mean_size": 21.6}}}, {"quantity": "the electrons' optical mass over that of the undoped host's rigid bands with as many, less one, in %", "methods_and_checks": ["Plane-wave PAW calculations in VASP 6.6.1 (our patched build) of ordered supercells with the undoped lattice, on r²SCAN's structures (with rVV10 in a layered host), with no spin–orbit coupling. Our own script unfolds their bands onto the host's. Between two shapes of cell, for 120 donors and acceptors in r²SCAN, the dopant's effect on the Fermi level differed by a median of 0.006 eV (2% of its depth), and for one in ten by over 0.04 eV (9%). Its effect on the mass differed by under 4% of the mass for nine in ten."], "members": [{"member": "3.12% of the Mg sites (6.6×10²⁰ cm⁻³)", "r²SCAN": 1.0, "TASK": 1.0, "LAK": 1.0}, {"member": "6.25% of the Mg sites (1.3×10²¹ cm⁻³)", "HSE06": -2.0, "r²SCAN": 1.0, "TASK": 1.0, "LAK": 1.0}, {"member": "12.5% of the Mg sites (2.6×10²¹ cm⁻³)", "HSE06": -4.0, "r²SCAN": 1.0, "TASK": 0.0, "LAK": 1.0}], "agreement": {"margin": 8.0, "all methods": {"on_each_member's_sign": {"agree": 0, "disagree": 0, "too_close_to_tell": 3}, "on_each_pair's_order": {"agree": 0, "disagree": 0, "too_close_to_tell": 3}}, "TASK against r²SCAN": {"on_each_member's_sign": {"agree": 0, "disagree": 0, "too_close_to_tell": 3}, "on_each_pair's_order": {"agree": 0, "disagree": 0, "too_close_to_tell": 3}, "mean_difference": -0.333, "mean_absolute_difference_as_percent_of_the_mean_size": null, "mean_absolute_difference_in_changes_between_members_as_percent_of_their_mean_size": null}, "LAK against r²SCAN": {"on_each_member's_sign": {"agree": 0, "disagree": 0, "too_close_to_tell": 3}, "on_each_pair's_order": {"agree": 0, "disagree": 0, "too_close_to_tell": 3}, "mean_difference": 0.0, "mean_absolute_difference_as_percent_of_the_mean_size": null, "mean_absolute_difference_in_changes_between_members_as_percent_of_their_mean_size": null}, "HSE06 against r²SCAN": {"on_each_member's_sign": {"agree": 0, "disagree": 0, "too_close_to_tell": 2}, "on_each_pair's_order": {"agree": 0, "disagree": 0, "too_close_to_tell": 1}, "mean_difference": -4.0, "mean_absolute_difference_as_percent_of_the_mean_size": null, "mean_absolute_difference_in_changes_between_members_as_percent_of_their_mean_size": null}}}, {"quantity": "the rise of the vertical absorption edge with electrons, at the undoped lattice, in eV", "methods_and_checks": ["Plane-wave PAW calculations in VASP 6.6.1 (our patched build) of ordered supercells with the undoped lattice, on r²SCAN's structures (with rVV10 in a layered host), with no spin–orbit coupling. Our own script unfolds their bands onto the host's. None of these functionals has the carriers' dynamical screening, which narrows a real doped crystal's gap, and only the hybrid has part of their exchange. The rise of the absorption edge, or of the Fermi level over the valence edge, missed our check: for 10 donors in oxides and GaN, HSE06's was always above the measured one, by a median of 0.24 eV, or 82%, and the meta-GGAs' by 0.23 to 0.29 eV. It had the right order in 39 of the 41 pairs of one lab's samples that differ by over 0.05 eV."], "members": [{"member": "3.12% of the Mg sites (6.6×10²⁰ cm⁻³)", "r²SCAN": 0.664, "TASK": 0.536, "LAK": 0.656}, {"member": "6.25% of the Mg sites (1.3×10²¹ cm⁻³)", "HSE06": 0.878, "r²SCAN": 0.961, "TASK": 0.787, "LAK": 0.959}, {"member": "12.5% of the Mg sites (2.6×10²¹ cm⁻³)", "HSE06": 1.242, "r²SCAN": 1.35, "TASK": 1.113, "LAK": 1.359}], "agreement": {"margin": 0.03, "all methods": {"on_each_member's_sign": {"agree": 3, "disagree": 0}, "on_each_pair's_order": {"agree": 3, "disagree": 0}}, "TASK against r²SCAN": {"on_each_member's_sign": {"agree": 3, "disagree": 0}, "on_each_pair's_order": {"agree": 3, "disagree": 0}, "mean_difference": -0.18, "mean_absolute_difference_as_percent_of_the_mean_size": 18.1, "mean_absolute_difference_in_changes_between_members_as_percent_of_their_mean_size": 15.9}, "LAK against r²SCAN": {"on_each_member's_sign": {"agree": 3, "disagree": 0}, "on_each_pair's_order": {"agree": 3, "disagree": 0}, "mean_difference": -0.000333, "mean_absolute_difference_as_percent_of_the_mean_size": 0.6, "mean_absolute_difference_in_changes_between_members_as_percent_of_their_mean_size": 2.5}, "HSE06 against r²SCAN": {"on_each_member's_sign": {"agree": 2, "disagree": 0}, "on_each_pair's_order": {"agree": 1, "disagree": 0}, "mean_difference": -0.0955, "mean_absolute_difference_as_percent_of_the_mean_size": 8.3, "mean_absolute_difference_in_changes_between_members_as_percent_of_their_mean_size": 6.4}}}, {"quantity": "the lattice's mean linear strain over the dopants' density, in Å³", "methods_and_checks": ["r²SCAN in VASP 6.6.1 (our patched build): the stress of an ordered supercell, relaxed at the undoped lattice, over the host's stiffness. Against measured lattices, for 17 dopants in Si, Ge, diamond, GaAs, GaSb and two oxides, the median error in the strain over the dopants' density was 0.25 Å³, or 9%, with every sign right, which passed our check. In those oxides, Nb's in SrTiO₃ was 1% too large, and Sn's in In₂O₃ 37% too small. It has no layered host."], "members": [{"member": "3.12% of the Mg sites (6.6×10²⁰ cm⁻³)", "r²SCAN": 1.3}, {"member": "6.25% of the Mg sites (1.3×10²¹ cm⁻³)", "r²SCAN": 1.25}, {"member": "12.5% of the Mg sites (2.6×10²¹ cm⁻³)", "r²SCAN": 1.26}]}]}